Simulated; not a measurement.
{"formula": "AuRuF6", "space_group": "R-3", "property": "surface energy and band edges", "of": {"face": "(1 1 -2 0)", "termination": "F, with F at 0.20 Å, F at 0.39 Å and AuRu at 1.06 Å beneath it as cut"}, "method": {"name": "r²SCAN on a slab, with HSE06 for the band edges that are marked so", "program": "dft", "known_error": "Magnets with a gap are untested, and on ten faces of other crystals ionisation energies were on average 0.8 eV too low in r²SCAN and 0.4 eV off in HSE06, and up to 1.7 and 1.1 too low."}, "notes": ["Those differ slightly, which adds to the error of any difference between the runs, and can by itself fail a check.", "The slab was started in the crystal's magnetic order, and no other was tried at the face.", "The moments are sizes, for each element's outermost atoms, however deep those lie. Each is within a sphere whose radius is about 0.4 of its atom's shortest bond, so a change in that bond at the face changes the value by that alone.", "The cut breaks 4.5 Au–F (2.38 Å) and 4.5 Ru–F (1.89 Å) bonds per nm², for the two new faces together.", "The slab's atoms weren't shaken in DFT, so any distortion that orders the orbitals at the face may have been missed. In our tests with a U on six faces whose ions have a choice of orbitals, shaking lowered two surface energies, by 12 and 23%.", "The slab is bare and stoichiometric. A learned potential (PET-OMat) chose its cut and starting positions, from which r²SCAN relaxed it, with its middle held. A reconstruction may have been missed.", "The remaining notes are on the crystal's structure and ground state.", "The ground state's two gaps alone don't show whether spin–orbit coupling has inverted the bands.", "With spin–orbit coupling a gap in r²SCAN is usually too narrow, unless the bands are inverted, so it needn't be nearer the real one than the gap without.", "The magnetic orders were compared without spin–orbit coupling, which is strong on Ru, and can change which is lowest.", "r²SCAN can choose the wrong magnetic order, or give one to a crystal that really has none."], "caution": "Some of these results are doubtful; see the notes after them.", "structure": {"cell": {"a": 5.177, "c": 15.003}, "sites": [["Au", "3a", 0, 0, 0], ["Ru", "3b", 0, 0, 0.5], ["F", "18f", 0.0241, 0.3075, 0.4265]], "relaxed_in": "r²SCAN", "starting_structure": "a calculated one from the Alexandria database", "slab": {"atoms": 48, "thickness_A": 15.5, "surface_cell": {"a": 5.83, "b": 7.79, "gamma": 81.0}}}, "values": {"surface_energy_J_per_m2": 0.15, "ionisation_energy_eV": 7.96, "electron_affinity_eV": 7.61, "ionisation_energy_hse06_eV": 8.58, "electron_affinity_hse06_eV": 7.62, "gap_at_face_eV": 0.34, "tensile_surface_stress_averaged_over_directions_N_per_m": 0.1, "outer_atoms_move_out_from_slab_middle_A": {"F": -0.73}, "moment_within_spheres_of_topmost_atoms_μB": {"Ru": 1.55}, "their_moment_within_spheres_in_the_crystal_μB": {"Ru": 1.5}}, "ground_state": {"method": "r²SCAN", "program": "dft", "energy_above_hull_meV_per_atom": 46, "magnetic_order": "ferromagnetic", "kind_of_order_is_decided_in_this_method": false}, "notes_on_the_results": {"notes": ["Relaxing forms new Ru–F bonds of 1.97 Å in place of severed ones.", "It moves F atoms by up to 2.5 Å, so the values are of a face that has rearranged, and may no longer end as it was cut.", "The face is weakly bound and r²SCAN lacks long-range dispersion forces, so its surface energy may be too low.", "The values leave out spin–orbit coupling, which takes the crystal's gap from 0.34 to 0.22 eV, and can move both band edges. If it inverts the bands, the real face may have states that cross the gap.", "Another cut of this face gives 0.17 J/m².", "The remaining notes are on the crystal's structure and ground state.", "The magnetic order is undecided, since the lowest states are too close to rank with confidence.", "The gap depends on the order: in r²SCAN and on the same k-points, another state, with opposed spins and no net moment, has a gap that is 0.19 eV wider.", "Without a U, the gap in r²SCAN of a compound with moments on an open d shell can be several times too narrow."]}, "run_times": {"this_property": ["The learned potential PET-OMat, first guess at the structure, which DFT may not use (8 atoms): 9 s on 4 vCPUs (AMD EPYC).", "The learned potential PET-OMat, screening and relaxations of candidate slabs, 3 runs (at most 96 atoms): from 2.0 min (1 face) to 9.9 min (14 faces) on 16 vCPUs (AMD EPYC), summing to 15 min.", "r²SCAN relaxation in a fixed cell, 8 runs (spin-polarised, cell with vacuum): from 42 s (32 atoms, 12 k-points, 6 steps) to 4.0 min (80 atoms, 15 k-points, 9 steps) on 16 vCPUs (AMD EPYC), summing to 12 min.", "r²SCAN single point, 12 runs (spin-polarised): from 12 s (16 atoms, 144 k-points) to 2.4 min (80 atoms, 18 k-points, cell with vacuum) on 16 vCPUs, summing to 10 min.", "r²SCAN single point with band energies, 3 runs (spin-polarised, cell with vacuum): from 83 s (48 atoms, 20 k-points, bands at 29 k-points) to 3.1 min (80 atoms, 18 k-points, bands at 22 k-points) on 16 vCPUs (AMD EPYC), summing to 5.9 min.", "r²SCAN single point with band energies, 2 runs (8 atoms, bands at 1 k-point, spin-polarised): 7 s (4×4×4 k-mesh) and 11 s (196 k-points) on 4 vCPUs (Intel Xeon).", "HSE06 single point with band energies (8 atoms, 4×4×4 k-mesh, bands at 2 k-points, spin-polarised): 25 s on 16 vCPUs (AMD EPYC).", "PBEsol+U single point, 6 runs (8 atoms, 25 k-points, spin-polarised): 5 to 10 s each on 4 vCPUs (AMD EPYC), summing to 42 s.", "PBEsol+U search for the lowest filling of the orbitals (8 atoms, 25 k-points, spin-polarised, light settings): 37 s on 4 vCPUs (AMD EPYC).", "HSE06 single point with band energies (8 atoms, 4×4×4 k-mesh, bands at 2 k-points, spin-polarised): 35 s on 16 vCPUs (AMD EPYC).", "HSE06 single point, 2 runs (32 atoms, 9 k-points, spin-polarised, cell with vacuum): 2.2 to 4.5 min each on 16 vCPUs.", "Together these used 14 vCPU-hours.", "These runs were for 4 cuts of its faces together."]}}